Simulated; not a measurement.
{"formula": "Sr2Pd4ZnAs3", "space_group": "P-4m2", "property": "relaxed structure and formation energy", "method": {"name": "r²SCAN", "program": "dft", "known_error": "On compounds other than oxides and halides in our tests, it missed measured formation enthalpies by 0.06 eV per atom and volumes by 1.6% on average. Its competing phases and elements may have used any of our builds. Put on one zero, their energies agreed within 0.13 meV per atom in nine of ten, but about one magnetic run in fifty ended in another state."}, "notes": ["A learned potential took the relaxation's first steps, and DFT finished it. No distortion of lower symmetry was looked for, except any that an order of spins or orbitals brings, so the crystal may be unstable against one.", "The hull is built from a list of measured and predicted phases of these elements, in the same method. Most of those were relaxed by a learned potential and then loosely by DFT, which in a few left the potential's cell as it was.", "In our tests the cohesive energies of 22 transition metals missed by 0.4 eV per atom on average, and a compound carries its elements' errors in proportion.", "The states at the Fermi level are averaged over about 0.1 eV.", "A label such as Pd1 counts that element's sites, in the structure's order.", "Our list of phases has no other structure of this formula, so none was compared."], "values": {"formation_energy_eV_per_atom": -0.812, "energy_above_hull_meV_per_atom": 67, "cohesive_energy_eV_per_atom": 3.82, "band_gap_eV": 0.0, "states_at_fermi_level_per_eV_per_atom": 0.47, "unenhanced_sommerfeld_coefficient_mJ_per_K2_per_mol_of_atoms": 1.12, "density_g_per_cm3": 7.52, "volume_Å3_per_atom": 19.68, "magnetic_order": "none", "dimensions_of_bonding": 3, "is_polar": false, "nearest_neighbours_Å": {"Pd–As": 2.51, "Pd–Zn": 2.53, "Sr–As": 3.32}, "neighbours": {"Sr": "6 As (4 at 3.32 and 2 at 3.38 Å), 8 Pd (4 at 3.35 and 4 at 3.38 Å) and 2 Zn at 3.38 Å [SrAs₆ trigonal prism; 1 more As at 3.87 Å]", "Pd1 and Pd2": "4 As at 2.57 Å and 4 Pd at 3.11 Å [PdAs₄ tetrahedron, angles 106 to 117°]", "Pd3": "3 As (1 at 2.51 and 2 at 2.53 Å) and 2 Zn at 2.53 Å [PdAs₃, flat, with angles of 120 and 121°]", "Zn": "4 Pd at 2.53 Å and 4 As at 3.11 Å", "As1": "4 Pd at 2.53 Å, 4 Zn at 3.11 Å and 4 Sr at 3.38 Å", "As2": "5 Pd (1 at 2.51 and 4 at 2.57 Å) and 4 Sr at 3.32 Å"}, "lowest_mixture_of_other_formulas": [{"formula": "Sr2Pd3As3", "space_group": "Immm", "share_of_atoms": 0.8, "formation_energy_eV_per_atom": -0.951, "structure_is_by_analogy": true}, {"formula": "PdZn", "space_group": "P4/mmm", "share_of_atoms": 0.2, "formation_energy_eV_per_atom": -0.596, "structure_is_from": "the Materials Project"}], "energy_above_that_mixture_meV_per_atom": 67}, "structure": {"cell": {"a": 4.392, "c": 10.203}, "sites": [["Sr", "2g", 0, 0.5, 0.2476], ["Pd", "1a", 0, 0, 0], ["Pd", "1b", 0.5, 0.5, 0], ["Pd", "2g", 0, 0.5, 0.6227], ["Zn", "1c", 0.5, 0.5, 0.5], ["As", "1d", 0, 0, 0.5], ["As", "2g", 0, 0.5, 0.8687]], "relaxed_in": "r²SCAN", "before_relaxation": {"source": "a calculated one from the Alexandria database", "space_group": "P-4m2", "cell": {"a": 4.447, "c": 10.209}, "sites": [["Sr", "2g", 0, 0.5, 0.2477], ["Pd", "1a", 0, 0, 0], ["Pd", "1b", 0.5, 0.5, 0], ["Pd", "2g", 0, 0.5, 0.6239], ["Zn", "1c", 0.5, 0.5, 0.5], ["As", "1d", 0, 0, 0.5], ["As", "2g", 0, 0.5, 0.8704]]}}, "notes_on_the_results": {"notes": ["Through its 6 As, Sr shares faces with 2 Sr, edges with 2 Sr, 9 Pd and 2 Zn, and corners with 8 Sr (Sr–As–Sr 125 to 138°), 10 Pd and 4 Zn. Through their 4 As, Pd1 and Pd2 each share edges with 4 Sr and 4 Pd, and corners with 8 Sr and 8 Pd (Pd–As–Pd 117 to 121°). Through its 3 As, Pd3 shares edges with 5 Sr and 2 Zn, and corners with 2 Sr, 10 Pd (Pd–As–Pd 104 to 121°) and 4 Zn. Through its 4 As, Zn shares edges with 4 Sr, 4 Pd and 4 Zn, and corners with 8 Sr, 8 Pd and 4 Zn (Zn–As–Zn 180°).", "The formation energy is relative to fcc Sr (ferromagnetic in r²SCAN, unlike the real metal; the moments lower that metal by about 8 meV per Sr atom), fcc Pd (ferromagnetic in r²SCAN, unlike the real metal; the moments lower that metal by about 10 meV per Pd atom), hcp Zn and black As (not its usual form).", "No lower state came from starting with parallel or opposed spins."]}, "run_times": {"relaxation_and_ground_state": ["The learned potential PET-MAD, first guess at the structure, which DFT may not use (10 atoms): 12 s on 4 vCPUs (AMD EPYC).", "r²SCAN single point, 9 runs (10 atoms): from 15 s (192 k-points, light settings) to 32 s (432 k-points) on 4 vCPUs (AMD EPYC), summing to 3.6 min.", "r²SCAN single point, 3 runs (20 atoms, spin-polarised, light settings): from 18 s (98 k-points) to 38 s (128 k-points) on 16 vCPUs (AMD EPYC), summing to 78 s.", "r²SCAN relaxation (10 atoms, 196 k-points, 5 steps): 34 s on 4 vCPUs (AMD EPYC).", "r²SCAN single point with band energies (10 atoms, 256 k-points, bands at 115 k-points): 16 s on 16 vCPUs (AMD EPYC).", "Together these used 43 vCPU-minutes."]}}